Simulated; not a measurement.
{"material": "amorphous Al₃₆Si₃₄Y₃₀ oxynitride with 11% N", "nominal_atomic_percent": {"Al": 13.94, "N": 6.74, "O": 54.54, "Si": 13.16, "Y": 11.61}, "how_its_cells_were_made": "The learned potential PET-MAD-S 1.6 cooled 6 melts of about 99 atoms (starting temperature 3800 to 4400 K) at 83 to 97 K/ps, with its pressure corrected to DFT's, to 45% of their starting temperature, and then to 300 K in a few ps. VASP, in r²SCAN+rVV10 without spin, then relaxed each glass's atoms and volume at 0 K. Springs kept the hot anions from pairing. So fast a quench leaves more disorder than a real glass has, and the composition may really crystallise or unmix.", "cell": "Number 6 of 6. One cell's values scatter about the glass's.", "atoms_in_the_cell": {"Al": 14, "N": 7, "O": 53, "Si": 13, "Y": 11}, "structure": {"method": "A learned potential's quench, last relaxed in r²SCAN+rVV10 by our DFT code.", "cubic_cell_side_angstrom": 10.769, "positions_angstrom": {"Al": [[8.82, 3.2, 9.47], [8.69, 7.63, 0.11], [1.28, 8.16, 1.3], [5.89, 0.32, 2.67], [6.39, 2.42, 4.87], [4.04, 3.05, 9.77], [1.69, 4.63, 6.02], [8.63, 0.01, 4.18], [1.29, 5.34, 2.89], [7.46, 0.55, 7.1], [4.75, 7.87, 9.52], [3.67, 6.78, 1.37], [2.22, 0.45, 6.38], [3.54, 1.98, 4.03]], "N": [[9.01, 6.39, 5.77], [9.51, 2.26, 2.54], [4.17, 9.66, 9.68], [0.61, 1.7, 0.51], [0.89, 0.57, 7.58], [3.28, 8.56, 1.38], [7.2, 1.2, 3.61]], "O": [[3.19, 4.42, 9.06], [7.6, 3.63, 4.15], [3.19, 0.51, 0.87], [10.76, 8.58, 5.39], [0.61, 8.5, 8.37], [8.15, 10.38, 5.79], [0.76, 5.9, 9.13], [7.12, 3.26, 1.67], [10.67, 4.43, 5.14], [3.55, 10.32, 7.1], [9.75, 3.78, 0.09], [8.41, 4.29, 8.23], [8.85, 9.44, 10.75], [7.94, 5.97, 10.52], [1.02, 6.31, 6.16], [0.1, 6.44, 3.55], [2.37, 1.86, 5.34], [2.32, 2.03, 2.74], [6.08, 0.88, 0.97], [4.84, 3.09, 4.44], [4.66, 6.55, 10.73], [1.45, 9.55, 10.77], [10.63, 7.51, 0.24], [2.3, 4.64, 4.24], [10.45, 0.19, 4.16], [3.68, 7.1, 8.25], [7.05, 2.14, 6.44], [10.16, 2.29, 8.79], [6.48, 8.12, 9.46], [8.59, 10.63, 8.33], [1.97, 6.38, 1.63], [6.87, 7.38, 4.09], [3.6, 7.56, 4.98], [7.56, 7.5, 1.59], [5.92, 9.33, 2.68], [7.2, 7.88, 6.76], [4.42, 0.51, 3.61], [5.99, 0.06, 8.02], [4.02, 1.57, 8.86], [1.12, 3.44, 7.33], [0.61, 3.93, 2.13], [1.1, 9.0, 2.89], [4.72, 5.99, 2.53], [2.02, 9.97, 5.05], [5.51, 3.4, 10.63], [9.94, 2.18, 6.05], [8.5, 9.35, 3.21], [5.49, 5.2, 8.36], [2.83, 3.02, 0.28], [3.36, 5.08, 6.6], [7.69, 1.99, 10.09], [9.22, 7.46, 8.93], [6.52, 5.49, 5.81]], "Si": [[0.04, 7.29, 9.33], [7.27, 8.41, 2.89], [7.98, 2.6, 2.94], [3.08, 9.78, 0.23], [2.19, 1.77, 1.12], [7.4, 6.83, 5.53], [0.16, 2.05, 7.33], [0.57, 9.59, 4.29], [10.52, 6.15, 5.09], [4.39, 0.06, 8.41], [10.42, 2.89, 1.28], [6.56, 2.33, 0.42], [3.97, 5.46, 8.07]], "Y": [[7.05, 10.16, 9.95], [6.35, 5.52, 1.02], [2.25, 8.08, 6.67], [8.6, 4.02, 6.12], [10.62, 10.73, 9.65], [7.35, 6.24, 8.41], [0.45, 2.45, 4.1], [3.61, 9.15, 3.55], [4.5, 5.51, 4.65], [1.09, 3.89, 9.62], [9.25, 8.79, 6.99]]}}, "density": {"method": "The volume that VASP's r²SCAN+rVV10 gave after the learned potential's quench.", "known_error": "It was 4% from the measured density (root mean square) in 45 oxide glasses and dense films.", "g_per_cm3": 3.55}, "thermal_conductivity": {"method": "Calculated by the harmonic theory of Allen and Feldman, in r²SCAN+rVV10 without spin, by our plane-wave PAW DFT code. That relaxed the cell's atoms again at its volume, to 0.003 eV/Å, and found its force constants by perturbation theory, at 500 eV and Γ. They were interpolated to 4×4×4 wavevectors, with the long-ranged forces of the Born charges. A mode's diffusivity sums its couplings to the others by the heat flux, and we gave that sum's delta function a Gaussian's standard deviation of 1.4 meV, which is four spacings of the lower half of the modes. The modes have Bose–Einstein statistics, and the structure is frozen at every temperature. Anharmonicity, the long free paths of sound waves, any electrons' heat and a film's interfaces are left out.", "known_error": "It usually reads low, and it failed its check on films. For about 55 bulk oxide glasses at room temperature, it gave a median 0.8 of the measured value, and 0.65 to 1.1 for eight in ten. About a quarter of those were measured as diffusivities, which we multiplied by our own heat capacities. For 19 oxide and nitride films the median was 0.8 too, but that range was 0.5 to 1.6, and it predicted the changes between one laboratory's films no better than assuming none. In–Zn and In–Ga–Zn oxides read 0.45 to 0.75, and no oxide of Hf or Zr could be checked. Other temperatures are nearly unchecked, and the cold values can be much lower still, as Si₃N₄'s was at 100 K.", "at_300_k_w_per_m_k": 0.901, "along_x_y_and_z_at_300_k_w_per_m_k": [0.92, 0.813, 0.971], "by_temperature_w_per_m_k": {"100 K": 0.432, "150 K": 0.612, "200 K": 0.741, "250 K": 0.833, "300 K": 0.901, "400 K": 0.99, "500 K": 1.04, "600 K": 1.07}}, "dielectric_response": {"method": "Perturbation theory in r²SCAN+rVV10 by our DFT code, on a shifted 2×2×2 mesh, with the ions' part from the harmonic modes at Γ. One soft mode can dominate that part in a cell.", "known_error": "These weren't themselves checked against measurements. In 356 oxide cells both constants were a median 2% above those of a method in VASP, whose static constant erred by about 25% against measured oxides. That one was 1.6 to 1.8 times too high for five of nine films with much La or Zr, and only 0.4 to 0.6 of the four highest measured constants, those of Nb₂O₅, SrTa₂O₆, LaLuO₃ and a bismuth borate.", "electronic_dielectric_constant": 3.07, "static_dielectric_constant": 8.88, "mean_born_charges_e": {"Al": 2.73, "N": -2.22, "O": -1.94, "Si": 3.12, "Y": 3.62}}, "run_times": ["r²SCAN+rVV10 relaxation, perturbation theory with a field and Allen–Feldman sums in our DFT code (98 atoms): 416 s on 16 vCPUs (AMD EPYC)."]}